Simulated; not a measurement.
{"formula": "Ta4Nb3Au", "space_group": "Pmmm", "property": "Bader charges", "method": {"name": "r²SCAN, with Bader's analysis of the density", "program": "our DFT code", "known_error": "In our tests on over 100 crystals, our DFT code's and VASP's mean charges of an element differed by 0.01 e in the median, and by about 0.3 e at most, in perchlorates, where our DFT code's match a calculation with all the electrons."}, "notes": ["Sites are numbered by element in the order of the structure's list, and are given only where an element's atoms differ by 0.05 e or more.", "A Bader charge is not an oxidation state: in a salt it's usually smaller, and in an alloy it also counts how the atoms share the space.", "Our own script averages the atoms' charges, and gives any maximum of the density on a bond between two like atoms of a non-metal or metalloid to those atoms.", "Electrons between the atoms, as in an electride, count as an atom's unless the density has a maximum there.", "The values leave out spin–orbit coupling."], "structure": {"cell": {"a": 3.367, "b": 4.685, "c": 9.037}, "sites": [["Ta", "1a", 0, 0, 0], ["Ta", "1c", 0, 0, 0.5], ["Ta", "2r", 0, 0.5, 0.2457], ["Nb", "1f", 0.5, 0.5, 0], ["Nb", "2s", 0.5, 0, 0.2551], ["Au", "1h", 0.5, 0.5, 0.5]], "relaxed_in": "r²SCAN", "starting_structure": "a calculated one from the Alexandria database"}, "values": {"mean_charges_e": {"Ta": 0.28, "Nb": 0.14, "Au": -1.55}, "charges_of_unlike_sites_e": {"Ta1": 0.05, "Ta2": 0.56, "Ta3": 0.26, "Nb1": 0.06, "Nb2": 0.18}, "mean_basin_volumes_Å3": {"Ta": 17.5, "Nb": 16.8, "Au": 22.0}}, "ground_state": {"method": "r²SCAN", "program": "our DFT code", "energy_above_hull_meV_per_atom": 42, "magnetic_order": "none"}, "run_times": {"this_property": ["Our DFT code, r²SCAN single point with Bader charges (8 atoms, 616 k-points): 39 s on 4 vCPUs (AMD EPYC)."]}}